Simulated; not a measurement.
{"material": "Ti(0001) on ZrO₂(210) (polar orthorhombic hafnia structure)", "family": "metal films on ceramics with which they would react", "design": {"metal": "Ti(0001)", "substrate": "o-ZrO2(210)"}, "interface": "Ti(0001) on ZrO₂(210) (polar orthorhombic hafnia structure)", "metal_structure": "hcp", "model": "A clean film on a clean face, at 0 K. It is strained to a common cell with at least six of its atoms to a layer, and never to a smaller one or a multiple of that, even where the two lattices match, so it usually meets the face at many different sites. The work of adhesion is the work to part them, or twice the metal's surface energy if that is less. The contact angle follows from it by the Young–Dupré equation.", "method": "r²SCAN+rVV10 with PAW at 450 eV, in the DFT code. The learned potential PET-MAD searched for the face's reconstruction and the film's placing, and DFT relaxed the lowest that it found, with the ceramic's lower half held and the film's outer layers rigid. There is no dipole correction. Each material's crystal and surface energy, and an insulator's band edges, were calculated once beforehand, and aren't among this design's timed runs.", "check_against_measurements": {"summary": "This method failed its check. On 45 pairs that would react, changes in the work of adhesion were 1.3 J/m² from those of liquid drops, mostly read at second hand, where 0.45 was allowed and predicting none gives 0.94. Under half of the large changes had the right sign. The drops' works were divided by 0.78, for temperature. A real drop lies on the products of its reaction, while this film lies on the unreacted crystal. The angle was not scored, and the height and any barrier are unchecked.", "properties": {}}, "work_of_adhesion_J_per_m2": 2.61, "work_to_part_J_per_m2": 2.61, "work_to_part_before_sides_relax_J_per_m2": 4.67, "work_to_part_by_PET_MAD_J_per_m2": 2.4, "given_back_as_sides_relax_J_per_m2": {"film": 0.35, "ceramic": 1.71}, "contact_angle_degrees": 85, "metal_surface_energy_J_per_m2": 2.4, "ceramic_surface_energy_mean_of_both_faces_J_per_m2": 1.75, "first_layer_above_highest_ceramic_atom_angstrom": 1.27, "first_layer_to_nearest_ceramic_atom": {"Ti–O": {"least_angstrom": 2.07, "mean_angstrom": 2.24, "film_atoms": 8, "film_atoms_near_the_least": 7, "near_means_within_angstrom": 0.35}, "Ti–Zr": {"least_angstrom": 2.67, "mean_angstrom": 3.05, "film_atoms": 8, "film_atoms_near_the_least": 3, "near_means_within_angstrom": 0.35}}, "in_the_top_angstrom_of_a_cell_of_the_bare_face": "4 O and 2 Zr", "area_angstrom2": 58.0, "film_principal_strains": [0.0025, -0.0256], "angle_as_laid_between_film_shortest_in_plane_bond_and_face_shortest_repeat_degrees": 29.3, "k_mesh": [5, 2, 1], "electron_barrier_with_HSE06_edges_eV": 1.21, "ceramic_HSE06_gap_on_its_mesh_eV": 5.52, "barrier_range_over_the_middle_atoms_eV": 0.78, "barrier_definition": "The bulk's HSE06 conduction edge, lined up on the electrostatic potential at the slab's middle atoms, less the slab's r²SCAN+rVV10 Fermi level. The range is the span of those atoms' line-ups. That span is between single sites of a thin, relaxed slab, and isn't the mean's error. In 173 test designs the innermost atoms alone moved the mean by at most about 0.25 eV.", "bulk_HSE06_and_r2SCAN_edges_seconds_on_16_CPUs": 137, "crystals": ["ZrO₂ is indexed in Pca21, with a = 5.271 Å, b = 5.061 Å, c = 5.084 Å, as DFT relaxed it. It started from the Materials Project's entry mp-556605, which PET-MAD relaxed first."], "structure_relaxed_by_PET_MAD": {"cell_angstrom": [[0.0, 5.084, 0.0], [-11.413, 0.0, 0.0], [0.0, 0.0, 28.471]], "elements": ["O", "Zr", "Zr", "O", "O", "O", "O", "O", "O", "Zr", "Zr", "O", "O", "Zr", "Zr", "O", "O", "O", "O", "O", "O", "Zr", "Zr", "O", "O", "Zr", "Zr", "O", "O", "O", "O", "O", "O", "Zr", "Zr", "O", "O", "Zr", "Zr", "O", "O", "O", "O", "O", "O", "Zr", "Zr", "O", "Ti", "Ti", "Ti", "Ti", "Ti", "Ti", "Ti", "Ti", "Ti", "Ti", "Ti", "Ti", "Ti", "Ti", "Ti", "Ti", "Ti", "Ti", "Ti", "Ti", "Ti", "Ti", "Ti", "Ti", "Ti", "Ti", "Ti", "Ti", "Ti", "Ti", "Ti", "Ti"], "positions_angstrom": [[-1.14, 0.905, 5.537], [-11.19, 2.089, 6.309], [-5.427, 0.148, 6.143], [-6.975, 1.186, 5.5], [-3.834, 1.357, 6.306], [-3.708, 3.948, 6.546], [-9.582, 0.937, 6.485], [-9.53, 3.463, 6.622], [-6.193, 3.498, 6.89], [-7.883, 2.297, 6.917], [-2.206, 0.11, 7.046], [-0.918, 3.475, 7.254], [-5.745, 0.954, 7.963], [-4.341, 2.63, 7.973], [-9.827, 4.919, 8.22], [-0.275, 0.998, 8.043], [-8.247, 1.211, 8.626], [-8.144, 3.771, 8.846], [-2.832, 1.285, 8.72], [-2.765, 3.809, 9.026], [-10.61, 3.28, 9.332], [-1.084, 2.549, 9.271], [-6.64, 0.007, 9.559], [-5.507, 3.253, 9.575], [-10.047, 0.741, 10.362], [-8.894, 2.513, 10.389], [-2.979, 0.086, 10.543], [-4.908, 0.773, 10.469], [-1.305, 1.314, 10.93], [-1.288, 3.872, 11.126], [-7.378, 1.194, 11.129], [-7.134, 3.715, 11.512], [-3.833, 3.666, 11.925], [-5.505, 2.409, 11.551], [-11.104, 0.011, 11.908], [-9.963, 3.32, 11.949], [-3.307, 1.137, 12.44], [-1.963, 2.646, 12.67], [-7.513, 5.066, 13.084], [-9.414, 0.726, 13.212], [-5.843, 1.238, 13.274], [-5.923, 3.899, 14.338], [-0.556, 1.264, 13.421], [-0.533, 3.871, 13.646], [-8.464, 3.584, 14.291], [-10.292, 2.54, 13.978], [-4.232, 4.966, 13.747], [-3.071, 3.368, 14.582], [-3.136, 4.933, 16.284], [-1.961, 7.444, 15.967], [-6.182, 5.074, 16.046], [-4.778, 7.567, 15.618], [-9.188, 5.086, 15.631], [-7.703, 7.599, 15.768], [-11.871, 5.111, 15.245], [-10.492, 7.513, 16.596], [-4.777, 5.942, 18.273], [-3.368, 8.263, 18.259], [-7.743, 6.02, 18.181], [-6.113, 8.374, 18.12], [-10.439, 5.666, 18.283], [-8.816, 8.574, 18.273], [-1.721, 6.009, 18.33], [-12.101, 8.572, 18.266], [-3.314, 4.973, 20.658], [-1.888, 7.515, 20.658], [-6.168, 4.973, 20.658], [-4.741, 7.515, 20.658], [-9.021, 4.973, 20.658], [-7.594, 7.515, 20.658], [-11.874, 4.973, 20.658], [-10.447, 7.515, 20.658], [-4.741, 5.821, 22.971], [-3.314, 8.363, 22.971], [-7.594, 5.821, 22.971], [-6.168, 8.363, 22.971], [-10.447, 5.821, 22.971], [-9.021, 8.363, 22.971], [-1.888, 5.821, 22.971], [-11.874, 8.363, 22.971]]}, "structure_relaxed_by_DFT": {"cell_angstrom": [[0.0, 5.084, 0.0], [-11.413, 0.0, 0.0], [0.0, 0.0, 28.471]], "elements": ["O", "Zr", "Zr", "O", "O", "O", "O", "O", "O", "Zr", "Zr", "O", "O", "Zr", "Zr", "O", "O", "O", "O", "O", "O", "Zr", "Zr", "O", "O", "Zr", "Zr", "O", "O", "O", "O", "O", "O", "Zr", "Zr", "O", "O", "Zr", "Zr", "O", "O", "O", "O", "O", "O", "Zr", "Zr", "O", "Ti", "Ti", "Ti", "Ti", "Ti", "Ti", "Ti", "Ti", "Ti", "Ti", "Ti", "Ti", "Ti", "Ti", "Ti", "Ti", "Ti", "Ti", "Ti", "Ti", "Ti", "Ti", "Ti", "Ti", "Ti", "Ti", "Ti", "Ti", "Ti", "Ti", "Ti", "Ti"], "positions_angstrom": [[-1.14, 0.905, 5.537], [-11.19, 2.089, 6.309], [-5.427, 0.148, 6.143], [-6.975, 1.186, 5.5], [-3.834, 1.357, 6.306], [-3.708, 3.948, 6.546], [-9.582, 0.937, 6.485], [-9.53, 3.463, 6.622], [-6.193, 3.498, 6.89], [-7.883, 2.297, 6.917], [-2.206, 0.11, 7.046], [-0.918, 3.475, 7.254], [-5.745, 0.954, 7.963], [-4.341, 2.63, 7.973], [-9.827, 4.919, 8.22], [-0.275, 0.998, 8.043], [-8.247, 1.211, 8.626], [-8.144, 3.771, 8.846], [-2.832, 1.285, 8.72], [-2.765, 3.809, 9.026], [-10.61, 3.28, 9.332], [-1.084, 2.549, 9.271], [-6.64, 0.007, 9.559], [-5.507, 3.253, 9.575], [-10.12, 0.796, 10.198], [-8.976, 2.468, 10.444], [-2.962, 0.048, 10.595], [-4.872, 0.77, 10.427], [-1.282, 1.174, 10.774], [-1.322, 3.774, 11.264], [-7.295, 1.336, 10.993], [-6.92, 3.89, 11.594], [-3.872, 3.782, 12.092], [-5.419, 2.428, 11.517], [-11.186, 0.116, 11.832], [-9.695, 3.747, 11.916], [-3.356, 1.297, 12.396], [-2.066, 2.758, 13.078], [-7.724, 5.267, 12.909], [-9.361, 1.279, 12.621], [-5.972, 1.272, 13.201], [-5.846, 3.897, 14.722], [-0.435, 1.502, 13.266], [-0.351, 4.156, 13.672], [-8.448, 3.996, 14.322], [-10.191, 2.783, 13.922], [-4.374, 5.141, 13.744], [-2.913, 3.844, 14.72], [-3.054, 5.371, 16.233], [-1.781, 7.858, 16.105], [-5.952, 5.314, 16.245], [-4.564, 7.842, 15.903], [-9.058, 5.194, 15.947], [-7.456, 7.896, 15.708], [-11.77, 5.53, 15.215], [-10.346, 7.676, 16.58], [-4.499, 6.261, 18.382], [-3.219, 8.701, 18.363], [-7.539, 6.264, 18.218], [-5.972, 8.589, 18.291], [-10.227, 5.985, 18.444], [-8.658, 8.784, 18.343], [-1.561, 6.282, 18.322], [-11.841, 8.851, 18.365], [-3.119, 5.265, 20.74], [-1.693, 7.807, 20.74], [-5.973, 5.265, 20.74], [-4.546, 7.807, 20.74], [-8.826, 5.265, 20.74], [-7.399, 7.807, 20.74], [-11.679, 5.265, 20.74], [-10.252, 7.807, 20.74], [-4.546, 6.112, 23.053], [-3.119, 8.655, 23.053], [-7.399, 6.112, 23.053], [-5.973, 8.655, 23.053], [-10.252, 6.112, 23.053], [-8.826, 8.655, 23.053], [-1.693, 6.112, 23.053], [-11.679, 8.655, 23.053]]}, "notes_on_the_results": {"warnings": ["The ceramic's top, from which the height is taken, is at its highest O, and 0.33 Å above the bare face's. Of the atoms in its outer 1 Å, 2 of 4 O have risen by 0.36 to 1.31 Å and 2 of 2 Zr have risen by 0.18 Å. The rest have kept their heights within 0.1 Å.", "By PET-MAD's energies of known phases, these two would react, by 0.12 eV an atom. This is their contact before any new phase has grown."]}, "run_times": ["search of a film's placings with PET-MAD (80 atoms): 62 s on 16 vCPUs (AMD EPYC).", "r²SCAN+rVV10 relaxation of a slab, 5 runs (32 to 80 atoms): 87 to 816 s each on 16 vCPUs (Intel Xeon).", "r²SCAN+rVV10 levels of a slab (80 atoms): 35 s on 16 vCPUs (AMD EPYC)."]}